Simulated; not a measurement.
{"material": "amorphous Ni₆₈Si₂₇W₅", "nominal_atomic_percent": {"Ni": 68.0, "Si": 27.0, "W": 5.0}, "how_its_cells_were_made": "The learned potential PET-MAD-S 1.6 cooled 6 melts of about 100 atoms (starting temperature 1800 to 1900 K) at 20 to 63 K/ps, with its pressure corrected to DFT's, to 45% of their starting temperature, and then to 300 K in a few ps. VASP, in r²SCAN at one k-point, without spin, then relaxed each glass's atoms and volume at 0 K. So fast a quench leaves more disorder than a real glass has, and the composition may really crystallise or unmix.", "cell": "Number 6 of 6. One cell's values scatter about the glass's.", "atoms_in_the_cell": {"Ni": 68, "Si": 27, "W": 5}, "structure": {"method": "A learned potential's quench, relaxed in r²SCAN by VASP.", "cubic_cell_side_angstrom": 10.372, "positions_angstrom": {"Ni": [[3.22, 8.91, 7.32], [0.58, 9.03, 7.28], [3.59, 0.29, 9.14], [1.73, 6.14, 10.09], [3.99, 8.26, 9.76], [10.18, 3.53, 3.69], [8.99, 0.85, 1.71], [9.86, 5.8, 1.28], [6.28, 3.61, 3.24], [3.84, 5.69, 6.14], [1.46, 4.4, 1.98], [4.5, 10.07, 3.39], [2.07, 2.13, 10.2], [2.39, 0.88, 6.35], [5.4, 10.15, 0.77], [6.57, 1.79, 4.93], [0.86, 1.86, 1.95], [5.81, 5.86, 4.67], [8.22, 4.7, 7.71], [1.64, 5.36, 4.22], [2.5, 8.43, 3.24], [8.89, 9.16, 3.21], [6.05, 8.18, 3.12], [8.29, 5.02, 3.41], [7.1, 0.49, 6.91], [6.67, 8.72, 9.32], [7.87, 7.3, 4.82], [2.19, 0.76, 3.77], [5.08, 7.23, 7.75], [8.26, 7.26, 10.3], [1.11, 0.8, 8.46], [3.18, 2.65, 1.95], [4.14, 2.03, 4.26], [5.88, 7.18, 0.72], [7.95, 7.05, 2.3], [0.73, 9.31, 4.8], [8.92, 2.37, 5.78], [9.97, 1.05, 4.04], [3.24, 3.23, 6.27], [5.19, 1.89, 7.8], [0.62, 10.23, 0.37], [9.21, 3.37, 1.53], [0.66, 6.36, 7.7], [6.67, 5.98, 9.07], [1.9, 8.28, 0.91], [6.88, 8.48, 6.78], [5.52, 4.48, 7.42], [2.34, 4.36, 8.48], [3.94, 4.51, 3.52], [4.34, 5.66, 9.58], [4.85, 0.21, 5.91], [8.83, 9.6, 5.69], [9.08, 1.21, 8.15], [5.06, 4.16, 1.17], [6.98, 2.38, 1.1], [6.89, 0.38, 2.83], [7.35, 4.19, 5.52], [8.73, 7.09, 7.7], [0.93, 2.7, 5.6], [3.54, 6.23, 1.65], [0.02, 7.99, 9.49], [10.03, 6.89, 3.66], [8.36, 3.17, 9.55], [2.05, 7.35, 5.72], [8.76, 9.85, 10.08], [4.85, 8.11, 5.38], [4.65, 2.02, 10.35], [0.49, 3.98, 10.21]], "Si": [[1.72, 4.89, 6.39], [4.2, 8.41, 1.69], [2.9, 6.73, 8.09], [5.85, 5.83, 2.5], [5.99, 3.68, 9.47], [10.02, 7.56, 5.82], [5.18, 3.69, 5.32], [1.39, 6.59, 2.28], [5.24, 9.69, 7.94], [3.02, 9.47, 5.15], [0.61, 9.97, 2.61], [9.84, 8.18, 1.34], [1.93, 9.11, 9.17], [7.36, 9.09, 1.31], [2.96, 4.22, 0.3], [5.16, 1.7, 2.25], [9.59, 5.63, 9.34], [10.03, 1.79, 10.18], [2.96, 2.2, 8.17], [6.85, 6.22, 6.65], [3.69, 6.67, 4.06], [0.11, 0.73, 6.32], [6.67, 9.66, 4.8], [8.2, 2.37, 3.39], [8.65, 9.31, 7.98], [7.33, 2.67, 7.35], [2.1, 3.09, 3.79]], "W": [[6.85, 0.96, 9.44], [9.7, 5.01, 5.62], [0.02, 3.44, 7.8], [2.94, 0.26, 1.32], [7.52, 4.95, 0.8]]}}, "density": {"method": "The volume that VASP's r²SCAN gave after the learned potential's quench.", "known_error": "Against 31 measured amorphous metals it was 3% high on average, and its root-mean-square error in a change was 9%.", "g_per_cm3": 8.44}, "resistivity": {"method": "Calculated by the Kubo–Greenwood formula, in r²SCAN without spin, by our plane-wave PAW DFT code, at 500 eV on a shifted 3×3×3 mesh. The formula's delta function is broadened to a half-width of 0.1 eV at 1/e of its height. The conductivity is averaged over the axes. The structure is VASP's relaxed one, with no thermal motion, so the temperature enters only by the Fermi function. Spin–orbit coupling, localisation beyond the cell, and a real sample's impurities, voids and surfaces are left out.", "known_error": "It narrowly missed our bar on 93 measured amorphous metals with under 40% of Mn, Fe and Co. It was about 10% low on average, and the root-mean-square error of the logarithm was 26% (32% among films), against 53% for one constant. By a split made afterwards, the 71 that are based on transition metals give 21% against 28%, with 83% of clearly different pairs in the right order, where our bar is 85%. All ten that measure over 300 µΩ cm came out at 0.4 to 0.7 of that. Only one of the 93 held nitrogen, and none was a boride or phosphide of an early transition metal.", "at_300_k_microohm_cm": 154.0, "at_other_broadenings_microohm_cm": {"0.05 eV": 149.0, "0.2 eV": 153.0, "0.4 eV": 152.0}, "notes_on_the_results": {"cautions": ["Among the checked alloys that were calculated at 100 to 200 µΩ cm, one constant did as well as this method (22%), so a small difference from another such alloy may not be real."]}}, "density_of_states": {"method": "Our sums over the same levels, in r²SCAN without spin, by our plane-wave PAW DFT code, each broadened by exp(−x²/s²) with s = 0.15 eV, and counting both spins.", "known_error": "It wasn't checked against measurements. A measured Sommerfeld coefficient is larger than the bare one, by the electrons' coupling to vibrations and spins.", "at_the_fermi_level_per_ev_and_atom": 0.57}, "run_times": ["r²SCAN ground state and Kubo–Greenwood sums in our DFT code (100 atoms): 165 s on 16 vCPUs (AMD EPYC)."]}